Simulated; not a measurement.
{"formula": "Fe2AuAl3", "space_group": "P4/mmm", "property": "magnetic ordering temperature, exchange couplings and magnons", "method": {"name": "r²SCAN linear response, with a classical Monte Carlo", "program": "The DFT code and UppASD 6.0.2"}, "notes": ["The spins are turned slightly, with all the electrons free to relax, and the energy is mapped on E = −Σ J e·e over pairs of unit vectors, so a positive J favours parallel spins.", "The Curie–Weiss temperature is much rougher than an ordering temperature, and can have the wrong sign where couplings compete.", "A coupling's neighbours are the number of such pairs that an atom of its first site has, on average.", "The values leave out spin–orbit coupling.", "The remaining notes are on the crystal's structure and ground state.", "r²SCAN puts the magnetic metals Cr, Fe and Co too low in energy beside many of their compounds, so one that has been made can seem unstable, most of all where that element is among its competing phases.", "r²SCAN can give a metal moments that are too large, or that the real one lacks, and can choose the wrong order."], "caution": "Some of these results are doubtful; see the notes after them.", "values": {"neel_temperature_K": 686, "mean_field_temperature_K": 992, "curie_weiss_temperature_K": -823, "model_keeps_the_order": true, "magnon_bandwidth_meV": 435, "fastest_magnon_speed_km_per_s": 110, "slowest_magnon_speed_km_per_s": 93, "mean_spins_with_what_they_induce_μB": {"Fe": 1.41}, "chief_couplings": [{"pair": "Fe–Fe", "distance_Å": 2.9, "neighbours": 1, "spins": "parallel", "J_meV": -2.5}, {"pair": "Fe–Fe", "distance_Å": 2.97, "neighbours": 4, "spins": "opposed", "J_meV": -57.9}, {"pair": "Fe–Fe", "distance_Å": 4.15, "neighbours": 4, "spins": "opposed", "J_meV": -2.2}, {"pair": "Fe–Fe", "distance_Å": 4.2, "neighbours": 4, "spins": "parallel", "J_meV": -9.2}, {"pair": "Fe–Fe", "distance_Å": 5.11, "neighbours": 4, "spins": "parallel", "J_meV": 8.8}, {"pair": "Fe–Fe", "distance_Å": 6.16, "neighbours": 1, "spins": "parallel", "J_meV": 14.8}, {"pair": "Fe–Fe", "distance_Å": 6.84, "neighbours": 4, "spins": "opposed", "J_meV": -5.0}]}, "structure": {"cell": {"a": 2.972, "c": 9.06}, "sites": [["Fe", "2g", 0, 0, 0.34], ["Au", "1a", 0, 0, 0], ["Al", "1d", 0.5, 0.5, 0.5], ["Al", "2h", 0.5, 0.5, 0.1982]], "relaxed_in": "r²SCAN", "starting_structure": "a calculated one from the Alexandria database"}, "ground_state": {"method": "r²SCAN", "program": "dft", "energy_above_hull_meV_per_atom": 119, "magnetic_order": "antiferromagnetic"}, "notes_on_the_results": {"notes": ["With all its spins parallel, the crystal lies 40 meV per spin above this order in r²SCAN, which is far less than in the model. So its spins don't follow the model, and none of these values can be relied on.", "In this calculation it is a metal.", "All of one atom's couplings add up to: Fe +256 meV. In such a sum each counts as positive where it favours this order. The model fades them out between 12 and 24 Å, and each sum is of the faded ones, though the chief couplings are given whole. In the model, parallel spins lie 235 meV per spin above this order, with the structure held.", "In the model this order is stable against every small turn, so no spiral, canting or other order lies lower.", "The magnons are from linear spin-wave theory without anisotropy. The higher magnons would be broadened by the electrons' spin flips.", "The response is on a k-mesh of 576 points, with a smearing of 0.1 eV.", "A metal's distant couplings converge slowly. In our test on 142 metals of up to 16 atoms, by the force theorem, a k-mesh 1.5 times as fine, with the couplings faded out by 36 Å, changed the mean-field temperature by a median 1%. It changed those stiffnesses and magnon speeds that we would give as values by a median 3%, and one in ten by over 14%, and it reversed the order's stability against small turns in 9 of the metals."]}, "run_times": {"this_property": ["r²SCAN single point (12 atoms, 100 k-points, spin-polarised, light settings): 10 s on 4 vCPUs (AMD EPYC).", "r²SCAN single point with exchange couplings (12 atoms, 576 k-points, spin-polarised): 14 min on 4 vCPUs (Intel Xeon).", "UppASD, classical Heisenberg Monte Carlo temperature scan with the model's ground state and spin waves (4 spins and 2,882 couplings per cell, supercells of some thousands of spins): 5.3 min on 4 vCPUs (AMD EPYC).", "Together these used 78 vCPU-minutes."]}}